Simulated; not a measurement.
{"formula": "MnPd5Cu4", "space_group": "P4/mmm", "property": "Bader charges", "method": {"name": "r²SCAN, with Bader's analysis of the density", "program": "our DFT code", "known_error": "In our tests on over 100 crystals, our DFT code's and VASP's mean charges of an element differed by 0.01 e in the median, and by about 0.3 e at most, in perchlorates, where our DFT code's match a calculation with all the electrons."}, "notes": ["Sites are numbered by element in the order of the structure's list, and are given only where an element's atoms differ by 0.05 e or more.", "A Bader charge is not an oxidation state: in a salt it's usually smaller, and in an alloy it also counts how the atoms share the space.", "Our own script averages the atoms' charges, and gives any maximum of the density on a bond between two like atoms of a non-metal or metalloid to those atoms.", "Electrons between the atoms, as in an electride, count as an atom's unless the density has a maximum there.", "The remaining notes are on the crystal's structure and ground state.", "r²SCAN can give a metal moments that are too large, or that the real one lacks, and can choose the wrong order."], "values": {"mean_charges_e": {"Mn": 0.88, "Pd": -0.37, "Cu": 0.24}, "charges_of_unlike_sites_e": {"Pd1": -0.26, "Pd2": -0.52, "Pd3": -0.27}, "mean_basin_volumes_Å3": {"Mn": 10.9, "Pd": 16.1, "Cu": 11.0}}, "structure": {"cell": {"a": 3.009, "c": 14.95}, "sites": [["Mn", "1a", 0, 0, 0], ["Pd", "1d", 0.5, 0.5, 0.5], ["Pd", "2h", 0.5, 0.5, 0.1065], ["Pd", "2h", 0.5, 0.5, 0.3036], ["Cu", "2g", 0, 0, 0.2071], ["Cu", "2g", 0, 0, 0.4021]], "relaxed_in": "r²SCAN", "starting_structure": "a calculated one from the Alexandria database"}, "ground_state": {"method": "r²SCAN", "program": "our DFT code", "energy_above_hull_meV_per_atom": 9, "magnetic_order": "antiferromagnetic"}, "run_times": {"this_property": ["Our DFT code, r²SCAN single point with Bader charges (20 atoms, 324 k-points, spin-polarised): 40 s on 16 vCPUs (AMD EPYC)."]}}